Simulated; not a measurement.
{"formula": "C10H6CaN4O4", "space_group": "I4_1/amd", "property": "large polarons", "method": {"name": "r²SCAN+rVV10, by Fröhlich's model and Feynman's solution of it, from the band masses, the Born charges and the vibrations at Γ, with the response to a field in r²SCAN", "program": "dft", "known_error": "In our tests on six simple semiconductors and halides, the electrons' coupling lay within 20% of the value that follows from measurements in five (listed by Devreese, arXiv:cond-mat/0004497) and was half of it in CuCl (whose measured phonon we took from memory), and holes, edges of d or f bands and compounds of Pb, Bi or Po weren't tested."}, "notes": ["Masses are in electron masses, at the polar phonons' energy from each band edge, and α is the Fröhlich coupling. The model leaves out short-range forces, which can trap a carrier whatever its α.", "Here k is in the reciprocal vectors of the cell that is given.", "The remaining notes are on the crystal's structure and ground state.", "The gap in r²SCAN+rVV10 is typically 20 to 30% too narrow, by our tests."], "caution": "Some of these results are doubtful; see the notes after them.", "values": {"electron_frohlich_coupling": 8.22, "electron_polaron_binding_meV": null, "electron_polaron_mass_m_e": null, "hole_frohlich_coupling": null, "hole_polaron_binding_meV": null, "hole_polaron_mass_m_e": null, "mean_longitudinal_polar_phonon_meV": 28}, "structure": {"origin_choice": 2, "cell": {"a": 6.495, "c": 25.402}, "sites": [["Ca", "4a", 0, 0.75, 0.125], ["C", "8e", 0, 0.25, 0.1081], ["C", "8e", 0, 0.25, 0.168], ["C", "8e", 0, 0.25, 0.2727], ["C", "16h", 0, 0.0676, 0.2444], ["O", "16h", 0, 0.0782, 0.0857], ["N", "16h", 0, 0.0668, 0.1917], ["H", "8e", 0, 0.25, 0.3153], ["H", "16h", 0, 0.0802, 0.7358]], "relaxed_in": "r²SCAN+rVV10", "starting_structure": "a measured one from the Crystallography Open Database"}, "ground_state": {"method": "r²SCAN+rVV10", "program": "dft", "energy_above_hull_meV_per_atom": 218, "magnetic_order": "none"}, "notes_on_the_results": {"notes": ["ε∞ is 2.70 and ε₀ is 4.50, and 1/ε∞ − 1/ε₀, as a mean over directions, is 0.147. The longitudinal polar modes that screen most lie between 6 and 162 meV. One mean stands for them only roughly.", "Electrons, at a point near k = (0.42, 0.42, 0): the conductivity mass is 4.6, and α uses ⟨√m⟩² = 5.6. Summed over the polar modes, α is 8.22, and with a mean phonon of 29 meV the length √(ħ/2mω) is 4.9 Å. The polaron is bound by 290 meV, and its mass is 240. With the band's anisotropy, the coupling adds to the polaron's mass, to first order, as α = 9.99 would in a round band. By direction and band, the masses run from about 2.4 to 15 or more, so one mass stands for them only roughly. The polaron's binding and mass count as no value, since so strongly coupled a carrier may well trap itself and hop, which a large polaron's model doesn't describe.", "Holes, at a point near k = (0.5, 0.3, 0.5): by our interpolation, one of their bands is flat, or curves the other way, in some direction, so no mass is given, and the model isn't applied.", "Each band within 0.12 eV of an edge is calculated out to 0.4 Å⁻¹ from it, and interpolated smoothly between the calculated directions. The conductivity mass is from the carriers' mean squared speed in those bands, by Boltzmann's weights. Their kT is set to two fifths of the phonons' energy, so that a parabolic band's current would be carried at that energy.", "For the coupling and the range of masses, a band is taken as a parabola in each direction, which understates α and the polaron's mass where it flattens further out. Where it doesn't reach the phonons' energy, the parabola is fitted where it comes nearest to that, and is rough. In the coupling, a split-off band counts by its Boltzmann factor at 300 K, or is left out if it's over 0.04 eV away and flat in some direction. A polaron's mass is the conductivity mass times the factor that Feynman's whole solution gives for the ellipsoid that best fits its band.", "The lowest vibration at Γ, at 44 cm⁻¹, is too near zero to tell whether the crystal would distort."]}, "run_times": {"this_property": ["r²SCAN+rVV10 finite-difference Γ-point phonons with their ground state (50 atoms, 25 k-points): 3.3 min on 16 vCPUs (AMD EPYC).", "r²SCAN DFPT permittivity and Born charges with their ground state (50 atoms, 25 k-points, further k-points of its own for the field's response): 19 s on 16 vCPUs (AMD EPYC).", "r²SCAN+rVV10 single point with band energies, 2 runs (50 atoms, 25 k-points): 23 s (bands at 91 k-points) and 30 s (bands at 196 k-points) on 16 vCPUs (AMD EPYC).", "r²SCAN+rVV10 single point with band energies (50 atoms, 25 k-points, bands at 197 k-points): 28 s on 16 vCPUs (Intel Xeon).", "Together these used 80 vCPU-minutes."]}}